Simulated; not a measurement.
{"formula": "Mg8ZnN6", "space_group": "P6_3/mcm", "property": "Bader charges", "method": {"name": "r²SCAN, with Bader's analysis of the density", "program": "our DFT code", "known_error": "In our tests on over 100 crystals, our DFT code's and VASP's mean charges of an element differed by 0.01 e in the median, and by about 0.3 e at most, in perchlorates, where our DFT code's match a calculation with all the electrons."}, "notes": ["Sites are numbered by element in the order of the structure's list, and are given only where an element's atoms differ by 0.05 e or more.", "A Bader charge is not an oxidation state: in a salt it's usually smaller, and in an alloy it also counts how the atoms share the space.", "Our own script averages the atoms' charges, and gives any maximum of the density on a bond between two like atoms of a non-metal or metalloid to those atoms.", "The remaining notes are on the crystal's structure and ground state.", "The gap in r²SCAN is typically 20 to 30% too narrow, by our tests."], "values": {"mean_charges_e": {"Mg": 1.66, "Zn": 0.9, "N": -2.37}, "charges_of_unlike_sites_e": {"N1": -2.45, "N2": -2.51, "N3": -2.25}, "mean_basin_volumes_Å3": {"Mg": 5.4, "Zn": 12.2, "N": 21.8}}, "structure": {"cell": {"a": 5.941, "c": 12.168}, "sites": [["Mg", "4c", "1/3", "2/3", 0.25], ["Mg", "12k", 0.3288, 0, 0.0796], ["Zn", "2a", 0, 0, 0.25], ["N", "2b", 0, 0, 0], ["N", "4d", "1/3", "2/3", 0], ["N", "6g", 0.3304, 0, 0.25]], "relaxed_in": "r²SCAN", "starting_structure": "a calculated one from the Alexandria database"}, "ground_state": {"method": "r²SCAN", "program": "our DFT code", "energy_above_hull_meV_per_atom": 51, "magnetic_order": "none"}, "run_times": {"this_property": ["Our DFT code, r²SCAN single point with Bader charges (30 atoms, 147 k-points): 22 s on 4 vCPUs (AMD EPYC)."]}}